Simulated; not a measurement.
{"formula": "Mn3V2Si3O12", "space_group": "P-1", "property": "electric field gradients and quadrupole couplings", "method": {"name": "r²SCAN+U (U = 1.7 eV on Mn and 1 eV on V)", "program": "dft", "known_error": "In our tests on 74 crystals, none a known magnet or with a U, 83 quadrupole couplings lay typically 10% from the measured ones, but small ones can be far off, and in four salts with nearly degenerate d orbitals Fe's Mössbauer splittings were mostly 1.6 to 3 times too large."}, "notes": ["The gradients are for atoms at rest. Vzz is the tensor's principal value of largest size. A coupling is the size of eQVzz/h, for the isotope's tabulated quadrupole moment Q (Stone, IAEA, INDC(NDS)-0833, 2021). A site's number counts its element's sites in the structure's order.", "The gradients are those of the magnetic state, whose order, uneven filling of the orbitals or slight distortion can give a site a gradient or an asymmetry that the structure's symmetry forbids. Where it makes a site's atoms differ, the largest is given. An NQR line leaves out the hyperfine field of that order, which would split it.", "The remaining notes are on the crystal's structure and ground state.", "In our tests on oxides, the gap in r²SCAN with a U missed measured ones by 0.5 eV on average, and was about as often too wide as too narrow.", "r²SCAN+U can choose the wrong magnetic order, or give one to a crystal that really has none.", "With a U, an order of the d orbitals can distort a crystal far more than it really does."], "caution": "Some of these results are doubtful; see the notes after them.", "values": {"sites": {"Mn1": {"Vzz_1e21_V_per_m2": -3.44, "asymmetry": 0.17, "isotope": "55Mn", "quadrupole_coupling_size_MHz": 27.5, "highest_NQR_line_MHz": 8.2}, "Mn2": {"Vzz_1e21_V_per_m2": -3.17, "asymmetry": 0.16, "isotope": "55Mn", "quadrupole_coupling_size_MHz": 25.3, "highest_NQR_line_MHz": 7.55}, "Mn3": {"Vzz_1e21_V_per_m2": -3.26, "asymmetry": 0.02, "isotope": "55Mn", "quadrupole_coupling_size_MHz": 26.0, "highest_NQR_line_MHz": 7.81}, "Mn4": {"Vzz_1e21_V_per_m2": -3.5, "asymmetry": 0.08, "isotope": "55Mn", "quadrupole_coupling_size_MHz": 27.9, "highest_NQR_line_MHz": 8.37}, "Mn5": {"Vzz_1e21_V_per_m2": -3.48, "asymmetry": 0.2, "isotope": "55Mn", "quadrupole_coupling_size_MHz": 27.8, "highest_NQR_line_MHz": 8.27}, "Mn6": {"Vzz_1e21_V_per_m2": -3.35, "asymmetry": 0.13, "isotope": "55Mn", "quadrupole_coupling_size_MHz": 26.7, "highest_NQR_line_MHz": 7.98}, "V1": {"Vzz_1e21_V_per_m2": 7.69, "asymmetry": 0.84, "Vzz_axis": "at 49° to its shortest bond (to O)", "isotope": "51V", "quadrupole_coupling_size_MHz": 9.67, "highest_NQR_line_MHz": 1.91}, "V2": {"Vzz_1e21_V_per_m2": 7.42, "asymmetry": 0.93, "Vzz_axis": "at 48° to its shortest bond (to O)", "isotope": "51V", "quadrupole_coupling_size_MHz": 9.33, "highest_NQR_line_MHz": 1.81}, "V3": {"Vzz_1e21_V_per_m2": 7.52, "asymmetry": 0.97, "Vzz_axis": "at 51° to its shortest bond (to O)", "isotope": "51V", "quadrupole_coupling_size_MHz": 9.46, "highest_NQR_line_MHz": 1.82}, "V4": {"Vzz_1e21_V_per_m2": -7.75, "asymmetry": 0.84, "Vzz_axis": "at 79° to its shortest bond (to O)", "isotope": "51V", "quadrupole_coupling_size_MHz": 9.74, "highest_NQR_line_MHz": 1.93}, "V5": {"Vzz_1e21_V_per_m2": -7.57, "asymmetry": 0.98, "isotope": "51V", "quadrupole_coupling_size_MHz": 9.52, "highest_NQR_line_MHz": 1.83}, "V6": {"Vzz_1e21_V_per_m2": -7.69, "asymmetry": 0.91, "Vzz_axis": "at 72° to its shortest bond (to O)", "isotope": "51V", "quadrupole_coupling_size_MHz": 9.67, "highest_NQR_line_MHz": 1.89}, "V7": {"Vzz_1e21_V_per_m2": -7.65, "asymmetry": 0.92, "Vzz_axis": "at 78° to its shortest bond (to O)", "isotope": "51V", "quadrupole_coupling_size_MHz": 9.62, "highest_NQR_line_MHz": 1.87}, "V8": {"Vzz_1e21_V_per_m2": 7.8, "asymmetry": 0.72, "Vzz_axis": "at 50° to its shortest bond (to O)", "isotope": "51V", "quadrupole_coupling_size_MHz": 9.8, "highest_NQR_line_MHz": 1.99}, "Si1": {"Vzz_1e21_V_per_m2": -1.82, "asymmetry": 0.34}, "Si2": {"Vzz_1e21_V_per_m2": -1.85, "asymmetry": 0.12}, "Si3": {"Vzz_1e21_V_per_m2": -1.8, "asymmetry": 0.15}, "Si4": {"Vzz_1e21_V_per_m2": -1.76, "asymmetry": 0.08}, "Si5": {"Vzz_1e21_V_per_m2": -1.83, "asymmetry": 0.33}, "Si6": {"Vzz_1e21_V_per_m2": -1.81, "asymmetry": 0.27}, "O1": {"Vzz_1e21_V_per_m2": 5.16, "asymmetry": 0.26, "isotope": "17O", "quadrupole_coupling_size_MHz": 3.19, "highest_NQR_line_MHz": 0.945}, "O2": {"Vzz_1e21_V_per_m2": 5.1, "asymmetry": 0.34, "isotope": "17O", "quadrupole_coupling_size_MHz": 3.16, "highest_NQR_line_MHz": 0.928}, "O3": {"Vzz_1e21_V_per_m2": 5.14, "asymmetry": 0.27, "isotope": "17O", "quadrupole_coupling_size_MHz": 3.18, "highest_NQR_line_MHz": 0.941}, "O4": {"Vzz_1e21_V_per_m2": 5.25, "asymmetry": 0.33, "isotope": "17O", "quadrupole_coupling_size_MHz": 3.25, "highest_NQR_line_MHz": 0.956}, "O5": {"Vzz_1e21_V_per_m2": 5.08, "asymmetry": 0.05, "isotope": "17O", "quadrupole_coupling_size_MHz": 3.14, "highest_NQR_line_MHz": 0.942}, "O6": {"Vzz_1e21_V_per_m2": 5.14, "asymmetry": 0.27, "isotope": "17O", "quadrupole_coupling_size_MHz": 3.18, "highest_NQR_line_MHz": 0.942}, "O7": {"Vzz_1e21_V_per_m2": 5.37, "asymmetry": 0.36, "isotope": "17O", "quadrupole_coupling_size_MHz": 3.33, "highest_NQR_line_MHz": 0.974}, "O8": {"Vzz_1e21_V_per_m2": 5.35, "asymmetry": 0.27, "isotope": "17O", "quadrupole_coupling_size_MHz": 3.31, "highest_NQR_line_MHz": 0.98}, "O9": {"Vzz_1e21_V_per_m2": 5.04, "asymmetry": 0.05, "isotope": "17O", "quadrupole_coupling_size_MHz": 3.12, "highest_NQR_line_MHz": 0.936}, "O10": {"Vzz_1e21_V_per_m2": 5.31, "asymmetry": 0.35, "isotope": "17O", "quadrupole_coupling_size_MHz": 3.28, "highest_NQR_line_MHz": 0.963}, "O11": {"Vzz_1e21_V_per_m2": 5.01, "asymmetry": 0.09, "isotope": "17O", "quadrupole_coupling_size_MHz": 3.1, "highest_NQR_line_MHz": 0.929}, "O12": {"Vzz_1e21_V_per_m2": 5.02, "asymmetry": 0.07, "isotope": "17O", "quadrupole_coupling_size_MHz": 3.11, "highest_NQR_line_MHz": 0.931}, "O13": {"Vzz_1e21_V_per_m2": 5.29, "asymmetry": 0.28, "isotope": "17O", "quadrupole_coupling_size_MHz": 3.27, "highest_NQR_line_MHz": 0.967}, "O14": {"Vzz_1e21_V_per_m2": 4.99, "asymmetry": 0.06, "isotope": "17O", "quadrupole_coupling_size_MHz": 3.09, "highest_NQR_line_MHz": 0.926}, "O15": {"Vzz_1e21_V_per_m2": 5.25, "asymmetry": 0.36, "isotope": "17O", "quadrupole_coupling_size_MHz": 3.25, "highest_NQR_line_MHz": 0.953}, "O16": {"Vzz_1e21_V_per_m2": 5.0, "asymmetry": 0.04, "isotope": "17O", "quadrupole_coupling_size_MHz": 3.1, "highest_NQR_line_MHz": 0.929}, "O17": {"Vzz_1e21_V_per_m2": 5.4, "asymmetry": 0.36, "isotope": "17O", "quadrupole_coupling_size_MHz": 3.34, "highest_NQR_line_MHz": 0.978}, "O18": {"Vzz_1e21_V_per_m2": 5.21, "asymmetry": 0.25, "isotope": "17O", "quadrupole_coupling_size_MHz": 3.22, "highest_NQR_line_MHz": 0.955}, "O19": {"Vzz_1e21_V_per_m2": 5.13, "asymmetry": 0.04, "isotope": "17O", "quadrupole_coupling_size_MHz": 3.18, "highest_NQR_line_MHz": 0.952}, "O20": {"Vzz_1e21_V_per_m2": 5.17, "asymmetry": 0.27, "isotope": "17O", "quadrupole_coupling_size_MHz": 3.2, "highest_NQR_line_MHz": 0.947}, "O21": {"Vzz_1e21_V_per_m2": 5.28, "asymmetry": 0.34, "isotope": "17O", "quadrupole_coupling_size_MHz": 3.27, "highest_NQR_line_MHz": 0.96}, "O22": {"Vzz_1e21_V_per_m2": 5.08, "asymmetry": 0.24, "isotope": "17O", "quadrupole_coupling_size_MHz": 3.15, "highest_NQR_line_MHz": 0.934}, "O23": {"Vzz_1e21_V_per_m2": 5.03, "asymmetry": 0.05, "isotope": "17O", "quadrupole_coupling_size_MHz": 3.12, "highest_NQR_line_MHz": 0.934}, "O24": {"Vzz_1e21_V_per_m2": 5.01, "asymmetry": 0.33, "isotope": "17O", "quadrupole_coupling_size_MHz": 3.1, "highest_NQR_line_MHz": 0.912}}}, "structure": {"cell": {"a": 10.243, "b": 10.262, "c": 10.265, "alpha": 109.62, "beta": 109.26, "gamma": 109.45}, "sites": [["Mn", "2i", 0.1242, 0.374, 0.247], ["Mn", "2i", 0.1272, 0.7504, 0.3731], ["Mn", "2i", 0.2496, 0.6283, 0.8714], ["Mn", "2i", 0.2512, 0.1251, 0.3751], ["Mn", "2i", 0.3722, 0.1276, 0.7509], ["Mn", "2i", 0.3749, 0.2517, 0.1254], ["V", "1a", 0, 0, 0], ["V", "1b", 0, 0, 0.5], ["V", "1c", 0, 0.5, 0], ["V", "1d", 0.5, 0, 0], ["V", "1e", 0.5, 0.5, 0], ["V", "1f", 0.5, 0, 0.5], ["V", "1g", 0, 0.5, 0.5], ["V", "1h", 0.5, 0.5, 0.5], ["Si", "2i", 0.1254, 0.2501, 0.8752], ["Si", "2i", 0.126, 0.8753, 0.7509], ["Si", "2i", 0.2492, 0.8749, 0.1249], ["Si", "2i", 0.2497, 0.3748, 0.625], ["Si", "2i", 0.3748, 0.625, 0.2501], ["Si", "2i", 0.3749, 0.7491, 0.6246], ["O", "2i", 0.0145, 0.8941, 0.3073], ["O", "2i", 0.0147, 0.1189, 0.2078], ["O", "2i", 0.0879, 0.3946, 0.8793], ["O", "2i", 0.0887, 0.6944, 0.7119], ["O", "2i", 0.1051, 0.6924, 0.9855], ["O", "2i", 0.1059, 0.4134, 0.6205], ["O", "2i", 0.1205, 0.211, 0.0161], ["O", "2i", 0.1231, 0.9122, 0.6071], ["O", "2i", 0.1926, 0.6046, 0.4853], ["O", "2i", 0.1944, 0.5902, 0.2113], ["O", "2i", 0.2074, 0.0149, 0.1188], ["O", "2i", 0.2073, 0.1925, 0.5866], ["O", "2i", 0.2891, 0.9127, 0.3057], ["O", "2i", 0.2925, 0.38, 0.4856], ["O", "2i", 0.3057, 0.2882, 0.9098], ["O", "2i", 0.3082, 0.015, 0.8964], ["O", "2i", 0.3795, 0.4843, 0.2897], ["O", "2i", 0.38, 0.8932, 0.5865], ["O", "2i", 0.3939, 0.5135, 0.8073], ["O", "2i", 0.3937, 0.8794, 0.0869], ["O", "2i", 0.4112, 0.7883, 0.805], ["O", "2i", 0.4133, 0.6211, 0.1061], ["O", "2i", 0.4845, 0.1924, 0.6053], ["O", "2i", 0.4845, 0.2921, 0.3809]], "relaxed_in": "r²SCAN+U (U = 1.7 eV on Mn and 1 eV on V)", "starting_structure": "a calculated one from the Materials Project"}, "ground_state": {"method": "r²SCAN+U", "program": "dft", "energy_above_hull_meV_per_atom": 14, "magnetic_order": "ferromagnetic", "kind_of_order_is_decided_in_this_method": false}, "notes_on_the_results": {"notes": ["By Löwdin's projections, V4's d orbitals hold 3.22 electrons, and dxy + dx²−y² − (dxz + dyz)/2 − dz² is −0.60, with z along the axis of Vzz; V6's d orbitals hold 3.22 electrons, and dxy + dx²−y² − (dxz + dyz)/2 − dz² is −0.59, with z along the axis of Vzz; V8's d orbitals hold 3.22 electrons, and dxy + dx²−y² − (dxz + dyz)/2 − dz² is +0.55, with z along the axis of Vzz. These counts move charge from anions to cations, so they compare only between sites with like neighbours, and to about 0.03 electron. A positive imbalance makes Vzz more positive, but uneven p orbitals, which aren't counted, often outweigh it.", "Where the asymmetry is near 1, Vzz's sign and axis say little.", "The remaining notes are on the crystal's structure and ground state.", "The crystal's structure is within 0.1 Å of space group Ia-3d.", "The crystal's relaxation began in space group Ia-3d with 80 atoms in the primitive cell, and didn't keep that symmetry.", "The magnetic order is undecided, since the lowest states are too close to rank with confidence.", "The electrons with a U may settle in several states, and this is the lowest that a search found in this cell."]}, "run_times": {"this_property": ["r²SCAN+U single point with electric field gradients (80 atoms, 4×4×4 k-mesh, spin-polarised): 16 min on 16 vCPUs (AMD EPYC).", "r²SCAN+U single point (80 atoms, 4×4×4 k-mesh, spin-polarised): 6.0 min on 32 vCPUs (AMD EPYC).", "Together these used 7.4 vCPU-hours."]}}